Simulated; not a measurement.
{"fragment": "SiH2SiH2", "formula": "Si2H4", "face": "tetragonal MoSi₂(112)", "about": "Part of a network of reactions for the thermal atomic layer deposition of MoSi2 on itself. The slab was cut from the crystal at rev-vdW-DF2's lattice (a = 3.215, c = 7.867 Å), and is 8.3 Å thick, with its lowest 57% of atoms held and Si outermost. In rev-vdW-DF2 it had the lowest surface energy of 19 endings of 9 low-index faces that aren't polar, each in its smallest cell, at chemical potentials midway between those of the film's equilibria with its two neighbouring solids. In rev-vdW-DF2's tests of this slab with Cl, CO and an adatom, a finer k-mesh than the energies' moved an energy of adsorption by up to 0.02 eV (1.8%), a wider cell (where the site was the same) by 0.03 eV (2.3%), and more held layers by 0.09 eV (7.4%), where the percentages are of those energies' mean size. Its outer atoms shift off their symmetric places, in patterns that lie within 0.02 eV a cell of one another. The film is taken to be this form of the crystal, though it may grow in another, or be amorphous.", "method": "Plane-wave PAW DFT. rev-vdW-DF2 made the structures and vibrations, from starts that learned potentials proposed, and r²SCAN+rVV10, optB88-vdW and RPBE are single points on those structures. optB88-vdW is close kin to rev-vdW-DF2, so their agreement shows little, and RPBE has no dispersion, so it binds large fragments too weakly. A star marks what is adsorbed. Each fragment is alone in its cell on a clean face, where a film that grows is crowded and rough. Energies are electronic, with no zero-point energy unless they say so. The slab is Mo24Si60, with its lowest 48 atoms held, in a cell of 1.24 nm² by 25 Å, with a dipole correction. Its k-mesh is 2×2 shifted for structures and 3×3 for energies, which are extrapolated from a Gaussian smearing of 0.2 eV. Each energy had a search for lower electronic states. rev-vdW-DF2's also tested for a magnet, and the other methods have spin only where it found one. Free molecules and solids were relaxed in rev-vdW-DF2 too, in cells and meshes of their own, and each method has one cutoff for them and the slab. Atoms count as bonded within 1.22 times the sum of their covalent radii plus 0.1 Å, and hollows of different stacking aren't told apart. Wavenumbers are with the slab held still, so by the reduced mass the stretch of a bond to one of its atoms is too low, by up to about half where that atom is much the lighter.", "search": "The learned potential PET-MAD relaxed 40 starts, which were made by docking it at random sites. It then tried 16 changes to the lowest. Another learned potential relaxed 96 more starts. DFT relaxed 5 of the proposed structures.", "known_errors": ["Against 9 binding energies of H, O and small molecules on Ru, Rh and Ir, derived from measurements, the mean absolute error was 0.33 eV (29% of the mean size) in rev-vdW-DF2, 0.49 (43%) in r²SCAN+rVV10, 0.33 (29%) in optB88-vdW and 0.29 (25%) in RPBE. In rev-vdW-DF2, all of them were too strong. RPBE's error is mostly that of NH₃ and two alkanes, which it binds too weakly or not at all. In rev-vdW-DF2, 7 differences between them of over 0.2 eV (0.61 on average) were 25% off, and 100% had the right sign. So rev-vdW-DF2 missed our pass mark (0.2 eV and 25%, with differences under 50% off and 85% right in sign). Trends between faces are barely tested. No measured case had a halogen, a precursor or a large ligand, or was on Mo or a compound.", "A random 75 early fragments were searched again, about three times as hard and from another seed. In rev-vdW-DF2 that found a state over 0.1 eV lower (3% of a mean formation energy) in 6 of them, by at most 0.8 eV. The larger ones among them had had about 50 to 65 starts on PET-MAD, where later ones have 112."], "first_starts_that_became_something_else_on_PET-MAD": {"SiH2SiH* + H*": 2, "2 SiH2*": 2}, "formation_energy_eV": {"reaction": "2 SiH4(g) → SiH2SiH2* + 2 H2(g)", "rev-vdW-DF2": -1.06, "r²SCAN+rVV10": -1.1, "optB88-vdW": -1.06, "RPBE": -0.58, "range": "0.52 eV, 55% of their mean size (0.04 eV without RPBE)", "signs": "agree"}, "in_rev-vdW-DF2": {"bonded": "Si to 1 Si (×2)", "bonds_to_the_slab_Å": {"Si1–Si(s)": [2.38], "Si4–Si(s)": [2.39]}, "own_bonds_Å": {"Si1–H2": 1.5, "Si1–H3": 1.5, "Si1–Si4": 2.4, "Si4–H5": 1.5, "Si4–H6": 1.5}, "bader_charge_e": 0.07, "bader_charges_e": {"Si1": 1.31, "H2": -0.64, "H3": -0.64, "Si4": 1.31, "H5": -0.64, "H6": -0.64}, "work_function_eV": {"clean": 4.58, "with_it": 4.68}, "largest_move_of_a_slab_atom_Å": 0.29, "wavenumbers_cm-1": "56 61 110 246 286 323 387 405 547 611 640 649 878 889 2096 2103 2111 2120", "poses_and_their_eV_above_it_on_the_structures_mesh": [["Si to 1 Si (×2)", 0.0], ["Si to 1 Si (×2)", 0.08], ["Si to 1 Si; Si to 1 Mo and 1 Si", 0.16], ["Si to 1 Mo and 2 Si; H to 1 Si; Si to 1 Si", 0.24]], "structure_Å": "Si1 0.00 0.00 2.37; H2 1.23 0.52 3.04; H3 -0.51 -1.16 3.17; Si4 -1.69 1.71 2.39; H5 -2.87 1.15 3.14; H6 -1.18 2.89 3.15; Si(s) 0.52 -0.67 0.14; Si(s) -2.37 2.30 0.17"}, "doubts": ["Some of these results are doubtful; see the notes after them."], "notes_on_the_results": {"doubts": ["In DFT 1 of its 5 starts didn't stay whole, and the lowest of those became SiH2SiH* + H*, so this minimum may be a high and short-lived one, whose energy is no guide to how strongly the face binds it."]}, "run_times": ["a search for a fragment's poses with the learned potential PET-MAD (90 atoms): 171 s on 16 vCPUs (AMD EPYC).", "relaxations with a learned potential, and not DFT (90 atoms): 12 s on one shared H100.", "rev-vdW-DF2 relaxation of a slab, 6 runs (84 to 90 atoms): 23 to 186 s each on 16 vCPUs (AMD EPYC).", "rev-vdW-DF2 single point on a slab, with a search for lower electronic states, 3 runs (84 to 90 atoms): 16 to 317 s each on 16 vCPUs (AMD EPYC).", "r²SCAN+rVV10 single point on a slab, with a search for lower electronic states, 2 runs (84 to 90 atoms): 92 to 177 s each on 16 vCPUs (AMD EPYC).", "optB88-vdW single point on a slab, with a search for lower electronic states, 2 runs (84 to 90 atoms): 29 to 38 s each on 16 vCPUs (AMD EPYC).", "RPBE single point on a slab, with a search for lower electronic states, 2 runs (84 to 90 atoms): 41 to 44 s each on 16 vCPUs (AMD EPYC).", "rev-vdW-DF2 force constants of an adsorbate by finite differences in the DFT code (90 atoms): 470 s on 16 vCPUs (AMD EPYC)."]}